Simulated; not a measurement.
{"formula": "RbSr2Nb3O10", "space_group": "P4/mmm", "property": "point defect", "of": {"defect": "Sr vacancy"}, "method": {"name": "r²SCAN supercell at one k-point, searched from several starting structures in PBEsol, corrected for its size, and set against HSE06's band edges", "program": "VASP 6.6.1, with our DFT code for the band edges and the permittivity, and pydefect 0.10.1 for the correction"}, "notes": ["Charges from +2 to −2 were calculated, in a supercell of 128 atoms whose images lie 11.1 Å apart. There, at one mean-value k-point, away from Γ, VASP relaxed 32 defect structures with PBEsol, and then, with r²SCAN, the best at each charge that the defect held. A relaxation stops, often at its first step in the second functional, once it is predicted to gain under 4 meV more in the first or 8 meV in the second, and that gain is counted. One that runs out of steps may have up to 50 meV left. The size correction (after Kumagai and Oba) uses a static permittivity taken as 18 to over 200 by axis. In our DFT code's perturbation theory with r²SCAN a polar vibration is imaginary, at 36i cm⁻¹, so the crystal has no static permittivity of its own, and that vibration is taken as real and very soft.", "Only the nearest neighbours are listed, so longer bonds may be left out.", "The remaining notes are on the crystal's structure and ground state.", "The gap in r²SCAN is typically 20 to 30% too narrow, by our tests."], "caution": "Some of these results are doubtful; see the notes after them.", "structure": {"cell": {"a": 3.933, "c": 15.24}, "sites": [["Rb", "1a", 0, 0, 0], ["Sr", "2g", 0, 0, 0.3543], ["Nb", "1d", 0.5, 0.5, 0.5], ["Nb", "2h", 0.5, 0.5, 0.2135], ["O", "2e", 0, 0.5, 0.5], ["O", "2h", 0.5, 0.5, 0.098], ["O", "2h", 0.5, 0.5, 0.372], ["O", "4i", 0, 0.5, 0.2407]], "relaxed_in": "r²SCAN", "starting_structure": "a measured one from the Crystallography Open Database"}, "values": {"stable_charges": null, "transition_levels": null, "formation_energy_with_fermi_level_at_valence_band_top_eV": null, "formation_energy_with_fermi_level_in_mid_gap_eV": null}, "ground_state": {"method": "r²SCAN", "program": "our DFT code", "energy_above_hull_meV_per_atom": 0, "magnetic_order": "none"}, "notes_on_the_results": {"notes": ["By its imaginary polar vibration the perfect crystal would distort at 0 K, and these numbers are for the undistorted form.", "The band edges are HSE06's, by our DFT code, 2.9 eV apart. Aligned by the mean electrostatic potential, HSE06's valence-band top lies 0.73 eV below r²SCAN's, and its conduction-band bottom 0.24 eV above r²SCAN's, whose gap is 1.94 eV with the supercell's settings. Unless it is said below, a deep level stays put while those edges move, so its depth changes by that edge's shift.", "The defect's levels aren't settled, since the perfect crystal itself gains by the distortion that the defect sets off.", "What follows is what came out all the same, and none of it is settled. Started from the distortion around one of the defect's states, the perfect supercell falls by 1.95 eV in PBEsol, and each state's energy may hold a gain of that kind. As the Fermi level rises through the gap, the defect's charge goes from +2 to +1, then −2. (+2/+1) lies 0.28 eV above the valence-band top and 2.63 eV below the conduction-band bottom. (+1/−2) lies 0.91 eV above the valence-band top and 2.00 eV below the conduction-band bottom. It takes more than one electron at once (negative U), and there the charge 0 lies 0.45 eV higher and −1 lies 0.41 eV higher with its hole self-trapped (and its self-interaction taken out).", "At a charge of −2, its 12 nearest O (at first 2.62 to 2.97 Å away) move by up to 0.3 Å outwards and 0.2 Å inwards. At a charge of +1, with one unpaired electron and 89% of the atoms' spin on two O, one O atom nearby moves 2.1 Å towards the site, and then has 2 Nb at 1.92 to 2.18 Å, while one other O atom moves 1.6 Å, and two O have formed a bond of 1.33 Å. At a charge of +2, one O atom nearby moves 2.1 Å towards the site, and then has 2 O at 1.48 Å.", "Formation energy, not settled: 0.33 eV with the Fermi level in mid-gap (0.22 eV at the valence-band top and −2.58 eV at the conduction-band bottom), under the conditions of growth that favour the defect most, with a chemical potential, counted from the element at 0 K, of −6.02 eV for Sr, in equilibrium with O₂ gas at 1000 K and 1 bar, solid SrNb₂O₆ from the Materials Project and solid RbNbO₃ from the Materials Project. Under the conditions that favour it least, it costs 2.89 eV more. Where the energy is below zero, the defect would form until it had moved the Fermi level.", "At a charge of +1 the defect can capture an electron from the conduction-band bottom, which frees 1.55 eV. Its luminescence isn't settled, since its levels aren't, so these numbers are only for information. The atoms then move, by 4.5 amu^½ Å in mass-weighted distance, and give 1.46 eV to phonons, so the emission peaks at 0.09 eV. Of that relaxation, 0.35 eV is the correction for the cell's size, mostly for the ions' polarisation beyond it. The motion and its forces are only those within the cell. By the forces that set off that motion, the phonons' mean energy is 84 meV, and so the Huang–Rhys factor is 17. That makes the band 0.83 eV wide at half its height in the cold, and 0.86 eV at 300 K. The two states' parabolas cross 0.00 eV up, which is the classical barrier to capture without light. Any error in HSE06's gap passes into these energies. This capture is at the level (+1/0), 1.36 eV above the valence-band top and 1.55 eV below the conduction-band bottom. That isn't among the levels above, since the state at a charge of 0 misses being stable by 0.45 eV where it comes nearest. In that state, one O atom nearby moves 2.0 Å towards the site, and then has 1 Nb at 1.88 Å, while one other O atom moves 1.4 Å, and two O have formed a bond of 1.49 Å.", "At a charge of 0 or above, the vacancy's holes can bond the anions around it in many ways. So further starting structures brought those anions together, or moved one towards the empty site. The most promising new structures, if any, were also relaxed in r²SCAN, and count where it finds them clearly lower. A still lower one isn't ruled out. That near the valence-band top, and at so high a charge, (+2/+1) may not lie in the gap at all, given the error of the correction for the cell's size."], "on_the_method": {"known_error": "This sort of defect wasn't checked systematically, but donors' levels deeper than 0.1 eV were 0.4 eV from measured ones on average, and anion vacancies' 0.6 eV; formation energies were 0.5 eV off for Schottky and Frenkel pairs, nearly all in halides, and a like calculation of neutral oxygen vacancies was 0.8 eV off."}}, "run_times": {"this_property": ["Our DFT code, r²SCAN single point (16 atoms, 36 k-points): 7 s on 4 vCPUs (Intel Xeon).", "Our DFT code, HSE06 single point with band energies (16 atoms, 36 k-points, bands at 3 k-points): 2.1 min on 16 vCPUs (Intel Xeon).", "Our DFT code, r²SCAN single point with band energies (16 atoms, 98 k-points, bands at 4 k-points): 13 s on 4 vCPUs (Intel Xeon).", "Our DFT code, r²SCAN DFPT Γ-point phonons, permittivity and Born charges with their ground state (16 atoms, 64 k-points, further k-points of its own for the field's response): 49 s on 16 vCPUs (AMD EPYC).", "pydefect, finite-size charge corrections, 34 runs: 3 to 21 s each on 4 vCPUs, summing to 3.5 min.", "Its runs, timed or not, include those on the perfect crystal, and any on an element, but not those behind its hull of competing phases."]}}